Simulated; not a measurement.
{"what": "Modifying a surface, as before an etch: added H, on bare W(110)", "coverage": "4 H atoms in the cell, which is 4.7 per nm², or 1/3 for each (1×1) cell of the unreconstructed face", "series": "The coverage changes, through 1, 3, 4, 6, 9, 12, 18 and 24 in the cell.", "method": "Plane-wave PAW DFT in our DFT code, with a smooth cutoff centred on 570 eV, a shifted 4×4 mesh, a dipole correction, and Gaussian smearing of 0.2 eV, extrapolated to zero. Slabs and gases were relaxed in r²SCAN+rVV10. RPBE and rev-vdW-DF2 are single points on the r²SCAN+rVV10 structures and lattice, and of those only rev-vdW-DF2 has dispersion. The cell keeps the untreated lattice, so a modified layer can be strained. Energies have no zero-point, thermal or spin–orbit terms, and none is a barrier. Each slab's energy had a search for lower electronic states, spin-polarised ones included. Each gas is the lowest of a few shapes, in each functional's own lowest spin, which needn't be the measured ground state.", "starting_surface": "W₆₀, over 84.8 Å². The slab was cut from the bulk crystal, with 5 atomic layers. The lowest 2 are held at the bulk's places.", "search": "Basin hopping with short anneals, on the learned potentials PET-MAD-XS and PET-MAD-S (1.6), which have no spin, tried 7,551 structures, with the added atoms on the surface, in its bonds and beneath it. The lowest structures with other added elements were also tried here, first on a learned potential. The surface's own atoms could move, but none was added or lost. A structure didn't count if a molecule had come off (but for a hydride that hydrogen bonds hold), if two like added atoms had bonded, if one lay among the held atoms, or if it stood over 6 Å above the starting top. DFT calculated 16 of them and relaxed 7, with PET-MAD-S choosing the optimiser's steps. DFT ranked them without spin, apart from the few that had a search for lower states. The lowest in this cell needn't be the real surface's form, nor one that it can reach.", "known_errors": "This kind's check against measurements passed for structures, and missed for energies and levels. In r²SCAN+rVV10, 25 bond lengths of adatoms on metals, Si and Ge were off by a mean 1.3% (0.03 Å), and the commonest site was right in all 30 layers, though for I on Ni(100) the lowest structure was a rebuilt one, and not the measured overlayer. It overbound H, O, Cl and I on metals by a mean 12% of the bond to the free atom (0.41 eV in 14 cases, against a mark of 8%), and by 28% in the four with a halogen. On those 14, rev-vdW-DF2 erred by 12% and RPBE by 5%. They take the lowest calculated coverage, which can be below the measured one. In r²SCAN+rVV10, eight changes of a work function, ionisation energy or electron affinity were off by a mean 38% (0.51 eV, against a mark of 25%), and 11 of 12 measured signs were right. The largest error was 87% (2.6 eV), for O on diamond, where the search found a rebuilt layer that the real surface needn't have. Against nine measured enthalpies of reactions among main-group gases, the bare electronic energies were off by a mean 2% (0.16 eV) in r²SCAN+rVV10, 8% in RPBE, 5% in rev-vdW-DF2 and 2% in HSE06. Against four of tungsten's fluorides, which also lack spin–orbit coupling, r²SCAN+rVV10 overbound by a mean 7% (0.9 eV). Removal energies haven't been checked against measurements, and aren't etch rates. They can jump by several eV between coverages, with how well the hole heals. Of about 1,600 whose remaining atoms another calculation also reached, a fifth were over 10% lower with the rest in its lowest known form. RPBE's removal energies can be far below the others'. In one test each on Si, TiN and HfO₂, relaxing the slabs in RPBE at its own volume raised them by 1, 5 and 19% (up to 0.65 eV), which closed under a fifth of that difference. A second search, twice as hard and from another seed, ended over 0.05 eV a cell above or below the first in 3 of 78 plain overlayers, and in 33 of 76 rebuilt layers. Those 33 differed by a median 3% of the mean reaction energy (0.04 eV), and four by over 10%. On the same structures and one k-point, VASP differed from our DFT code by a mean 0.7% in both 173 reaction energies (0.01 eV) and 100 removal energies (0.03 eV).", "lowest_structure_in_r²SCAN+rVV10": "The added atoms lie on the surface, and break none of its back bonds.", "reaction_energies_eV (negative is downhill)": [{"reaction": "1/2 H₂(g) → H(surface)", "mean_from_the_starting_surface": {"r²SCAN+rVV10": -0.87, "RPBE": -0.61, "rev-vdW-DF2": -0.73}, "methods_on_its_sign": "they agree", "mean_from_3_to_4_in_the_cell": {"r²SCAN+rVV10": -0.84, "RPBE": -0.58, "rev-vdW-DF2": -0.7}}, {"reaction": "H(g) → H(surface)", "mean_from_the_starting_surface": {"r²SCAN+rVV10": -3.2, "RPBE": -2.9, "rev-vdW-DF2": -3.16}, "methods_on_its_sign": "they agree"}], "taking_off_an_atom": {"about": "The energy to take one atom of the surface into the gas, alone or with ligands from within 5 Å. PET-MAD-S ranked up to 12 unlike atoms that have enough within that reach, mostly with only their own and the nearest others, and DFT relaxed what the easiest of those left behind. That had no further search, so each value is an upper bound on its reaction's energy in this cell. A lone atom was taken from a modified site. Bonds and moves are net changes, since a like atom can drop into the hole. Only these products were tried.", "from_this_surface": [{"leaves_as": "W(g)", "its_unpaired_electrons_in_r²SCAN+rVV10": 6, "energy_eV": {"r²SCAN+rVV10": 9.99, "RPBE": 9.05, "rev-vdW-DF2": 10.18}, "methods_on_the_sign": "they agree", "bonds_cut": {"W–W": 6, "W–H": 1}, "atoms_tried": 9, "largest_move_of_the_rest_Å": 0.37}], "from_the_starting_surface": [{"leaves_as": "W(g)", "its_unpaired_electrons_in_r²SCAN+rVV10": 6, "energy_eV": {"r²SCAN+rVV10": 10.45, "RPBE": 9.5, "rev-vdW-DF2": 10.59}, "methods_on_the_sign": "they agree", "bonds_cut": {"W–W": 6}, "atoms_tried": 1, "largest_move_of_the_rest_Å": 0.06}]}, "the_modified_layer": {"about": "All in r²SCAN+rVV10, as means over each group. For the surface's own atoms, two numbers are the values before and after the modification. Bonds are judged by distance. A back bond joins two of the starting surface's atoms, other than H and terminal groups, and counts as broken once it's 25% longer or another atom has gone into it. ICOHP (more negative for a stronger covalent bond, and not a bond energy) and the bond order ICOBI come from our DFT code's own, still provisional projection, and compare only between bonds of the same elements. Bader's charges are left out where their basins are in doubt. Löwdin's depend on the projection, and show only trends.", "added_atoms": [{"atoms": "4 H, bonded to 3 W", "height_over_those_Å": 1.07, "Bader_charge_e": -0.5, "Löwdin_charge_e": -0.21, "H–W": {"length_Å": 1.992, "range_Å": [1.9, 2.08], "ICOHP_eV": -1.67, "ICOBI": 0.22}}], "lowest_and_highest_added_atom_over_the_starting_top_Å": [1.07, 1.13], "mean_distance_to_the_nearest_like_added_atom_Å": {"H": 3.37}, "the_surface's_atoms": [{"atoms": "8 W, bonded to 1 H of the added atoms", "rise_Å": 0.02, "Bader_charge_e": [-0.07, 0.09], "change_of_Löwdin_charge_e": 0.07, "back_bonds_an_atom": {"before": 6.0, "kept": 6.0}, "kept_back_bonds": {"to": "W", "length_Å": [2.717, 2.722], "ICOHP_eV": [-2.6, -2.52], "ICOBI": [0.621, 0.597]}}, {"atoms": "2 W, bonded to 2 H of the added atoms", "rise_Å": 0.04, "Bader_charge_e": [-0.07, 0.26], "change_of_Löwdin_charge_e": 0.09, "back_bonds_an_atom": {"before": 6.0, "kept": 6.0}, "kept_back_bonds": {"to": "W", "length_Å": [2.717, 2.731], "ICOHP_eV": [-2.6, -2.39], "ICOBI": [0.621, 0.56]}}], "broken_back_bonds_in_the_cell": 0}, "levels_eV": {"work_function_before_and_after": {"r²SCAN+rVV10": [4.93, 4.8], "RPBE": [4.64, 4.55], "rev-vdW-DF2": [5.0, 4.91]}, "its_change": {"r²SCAN+rVV10": -0.13, "RPBE": -0.1, "rev-vdW-DF2": -0.09}}, "other_structures": {"others_that_r²SCAN+rVV10_relaxed_to_within_0.01_to_0.2_eV_a_cell": 4}, "structure": {"about": "Relaxed in r²SCAN+rVV10, in Cartesian Å, and without its 36 deepest atoms.", "cell": [[10.485, 0.0, 0.0], [-3.813, 8.088, 0.0], [0.0, 0.0, 28.0]], "added": ["H 10.18 0.59 12.00", "H 5.92 5.96 11.96", "H 0.20 3.28 11.95", "H 4.96 0.58 11.95"], "others": ["W 5.24 7.41 10.91", "W 9.52 2.00 10.91", "W -0.01 7.38 10.90", "W 4.77 4.69 10.90", "W -2.82 6.02 10.89", "W 6.69 0.66 10.89", "W 1.94 3.37 10.89", "W -0.48 4.72 10.88", "W 4.28 2.03 10.88", "W 1.45 0.65 10.88", "W 7.16 3.34 10.86", "W 2.40 6.05 10.86", "W 6.67 8.09 8.72", "W 6.19 5.39 8.72", "W 2.86 1.34 8.71", "W 3.82 6.74 8.71", "W 0.48 2.70 8.71", "W -1.91 4.04 8.71", "W 0.95 5.39 8.71", "W 5.72 2.69 8.71", "W 8.11 1.34 8.71", "W 1.43 8.09 8.71", "W -1.43 6.73 8.71", "W 3.34 4.04 8.71"]}, "run_times": ["r²SCAN+rVV10 relaxation of the starting surface in our DFT code, with other functionals' single points (60 atoms): 1,754 s on 16 vCPUs (AMD EPYC).", "r²SCAN+rVV10 relaxations of a gas in our DFT code, with other functionals' single points, 3 runs (1 to 2 atoms): 29 to 565 s each on 8 vCPUs (AMD EPYC).", "relaxations with the treatment undone, on the learned potential PET-MAD-S (1.6): 24 s on 32 vCPUs (AMD EPYC).", "r²SCAN+rVV10 relaxations of the surfaces that products leave behind, in our DFT code, with other functionals' single points, 2 runs (59 to 63 atoms): 633 to 1,313 s each on 32 vCPUs (AMD EPYC, Intel Xeon).", "basin hopping on the learned potentials PET-MAD-XS and PET-MAD-S (1.6), 2 runs (64 atoms): 434 to 550 s each on 16 vCPUs (Intel Xeon).", "r²SCAN+rVV10 relaxations of a coverage's candidates in our DFT code, with other functionals' single points (64 atoms): 2,766 s on 32 vCPUs (AMD EPYC).", "relaxations with a learned potential, and not DFT (64 atoms): 1 s on one shared H100."]}